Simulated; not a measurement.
{"formula": "EuGa2(SeO3)4", "space_group": "P2/m", "property": "band gap", "method": {"name": "HSE06, without phonons or spin–orbit coupling", "program": "our DFT code", "known_error": "In our tests on three rock-salt chalcogenides of divalent europium, HSE06's gap was 1 to 1.5 eV narrower than the measured one, and we have no test on its other compounds."}, "notes": ["The least direct gap is taken within one spin.", "With divalent europium this gap depends on the code: VASP's is usually about 0.3 eV narrower than our DFT code's.", "HSE06 with spin–orbit coupling isn't set up here for magnets.", "Coordinates of k are in the reciprocal axes of the conventional cell.", "The remaining notes are on the crystal's structure and ground state.", "r²SCAN can make the volume of a compound of divalent Eu 5% too small.", "r²SCAN puts europium's filled 4f states too high, so the real gap may be much wider than r²SCAN's.", "r²SCAN can choose the wrong magnetic order, or give one to a crystal that really has none."], "caution": "The crystal's structure or ground state is in some doubt; see the notes after the results.", "structure": {"cell": {"a": 7.021, "b": 5.319, "c": 7.098, "beta": 91.49}, "sites": [["Eu", "1a", 0, 0, 0], ["Ga", "1c", 0, 0, 0.5], ["Ga", "1e", 0.5, 0.5, 0], ["Se", "2m", 0.4139, 0, 0.7785], ["Se", "2n", 0.2081, 0.5, 0.3946], ["O", "2m", 0.2704, 0, 0.5844], ["O", "2n", 0.3983, 0.5, 0.2564], ["O", "4o", 0.0708, 0.2536, 0.3077], ["O", "4o", 0.3176, 0.2373, 0.9131]], "relaxed_in": "r²SCAN", "starting_structure": "a guess, made by putting other elements into another crystal's structure, and relaxing or resizing it with learned potentials"}, "values": {"band_gap_eV": 2.25, "gap_type": "indirect", "valence_top_at": "zone-boundary point k = (0.5, 0, −0.5)", "conduction_bottom_at": "Γ", "least_direct_gap_eV": 2.29, "least_direct_gap_at": "Γ", "band_gap_with_spin_orbit_eV": null}, "ground_state": {"method": "r²SCAN", "program": "our DFT code", "energy_above_hull_meV_per_atom": 15, "band_gap_eV": 0.34, "magnetic_order": "ferromagnetic", "kind_of_order_is_decided_in_this_method": false}, "notes_on_the_results": {"notes": ["Both edges belong to the majority spin.", "The remaining notes are on the crystal's structure and ground state.", "The magnetic order is undecided, since the lowest states are too close to rank with confidence.", "The gap depends on the order: in r²SCAN and on the same k-points, another state, with opposed spins and no net moment, has a gap that is 0.06 eV wider."]}, "run_times": {"this_property": ["Our DFT code, HSE06 single point with band energies (19 atoms, 36 k-points, bands at 6 k-points, spin-polarised): 1.7 min on 16 vCPUs (Intel Xeon)."]}}